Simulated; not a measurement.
{"formula": "AlAsO4", "space_group": "I-4", "property": "Seebeck coefficient against doping and temperature", "of": {"carriers": "electrons"}, "method": {"name": "Boltzmann equation at a constant relaxation time, on HSE06's bands with spin–orbit coupling, as our own script fitted them to its levels and r²SCAN's", "program": "The DFT code and BoltzTraP2 26.3.1", "known_error": "In our only tests with gaps over 1 eV in r²SCAN, on three oxides and TiCoSb, whose gaps reach 2.2 eV, it fell short of all 14 measured coefficients, typically by a third."}, "notes": ["BoltzTraP2 interpolated the bands from 121 k-points that symmetry leaves distinct, and misses further points near the edges by about 1 meV.", "Each mass is that of one parabolic band with as many electrons and the same conductivity or Seebeck coefficient.", "The values without an axis are for grains of all orientations side by side.", "While one sign of carrier conducts, the coefficient depends on how the relaxation time changes with energy, and not on its length. The second set of values has scattering in proportion to the density of states, which in doped crystals missed measurements by more, nearly always falling short, and sometimes had the wrong sign.", "The highest power factor is sought among the dopings of 10¹⁷ to 10²¹ per cm³ that give the coefficient the carriers' own sign, and leave the Fermi level within 0.5 eV of the gap.", "Doping only moves the Fermi level in the static crystal's bands, which is crude at 10²¹ per cm³. Phonon drag and polarons are left out, and whether the crystal can be so doped or so heated isn't calculated.", "The remaining notes are on the crystal's structure and ground state.", "A real form can lie above another if it is made at high pressure or temperature. DFT can also misrank two forms, as r²SCAN puts rutile above anatase, and hcp Co above bcc.", "The gap in r²SCAN is typically 20 to 30% too narrow, by our tests."], "caution": "Some of these results are doubtful; see the notes after them.", "values": {"net_doping_per_cm3": [1e+18, 1e+19, 1e+20, 1e+21], "seebeck_coefficient_microvolt_per_K": {"300 K": [-413, -222, -73, null], "600 K": [-504, -308, -132, null], "900 K": [-557, -360, -175, null]}, "seebeck_coefficient_with_scattering_by_density_of_states_microvolt_per_K": {"300 K": [-364, -178, -48, null], "600 K": [-455, -261, -94, null], "900 K": [-507, -311, -131, null]}, "seebeck_coefficient_by_axis_microvolt_per_K": {"a": {"300 K": [-413, -222, -73, null], "600 K": [-504, -308, -132, null], "900 K": [-557, -360, -175, null]}, "c": {"300 K": [-413, -222, -73, null], "600 K": [-504, -308, -132, null], "900 K": [-558, -361, -175, null]}}, "conductivity_over_relaxation_time_1e18_per_ohm_m_s": {"300 K": [0.052, 0.51, 5.0, null], "600 K": [0.05, 0.5, 4.9, null], "900 K": [0.049, 0.49, 4.8, null]}, "conductivity_over_relaxation_time_by_axis_1e18_per_ohm_m_s": {"a": {"300 K": [0.05, 0.5, 4.8, null], "600 K": [0.049, 0.49, 4.8, null], "900 K": [0.048, 0.48, 4.7, null]}, "c": {"300 K": [0.054, 0.54, 5.2, null], "600 K": [0.052, 0.52, 5.1, null], "900 K": [0.051, 0.51, 5.0, null]}}, "fermi_level_above_the_conduction_band_bottom_eV": {"300 K": [-0.06, 0.01, 0.14, null], "600 K": [-0.17, -0.05, 0.12, null], "900 K": [-0.31, -0.13, 0.1, null]}, "conductivity_mass_in_electron_masses": {"300 K": [0.55, 0.55, 0.57, null], "600 K": [0.56, 0.56, 0.58, null], "900 K": [0.58, 0.58, 0.59, null]}, "seebeck_mass_in_electron_masses": {"300 K": [0.54, 0.54, 0.54, null], "600 K": [0.54, 0.54, 0.55, null], "900 K": [0.55, 0.55, 0.55, null]}, "highest_power_factor_over_relaxation_time_1e10_W_per_m_K2_s": {"300 K": 3.0, "600 K": 8.4, "900 K": 15}, "doping_at_that_power_factor_per_cm3": {"300 K": 4e+19, "600 K": 1e+20, "900 K": 2e+20}, "seebeck_coefficient_at_that_power_factor_microvolt_per_K": {"300 K": -130, "600 K": -132, "900 K": -135}, "gap_of_these_bands_eV": 6.61}, "structure": {"cell": {"a": 5.088, "c": 7.556}, "sites": [["Al", "2a", 0, 0, 0], ["As", "2c", 0, 0.5, 0.25], ["O", "8g", 0.1268, 0.2587, 0.126]], "relaxed_in": "r²SCAN", "starting_structure": "a calculated one from the Materials Project"}, "ground_state": {"method": "r²SCAN", "program": "dft", "energy_above_hull_meV_per_atom": 13, "magnetic_order": "none"}, "notes_on_the_results": {"notes": ["The bands are r²SCAN's, corrected by a fit to HSE06's own levels at 62 k-points. Near the edges the fit misses a point that is left out of it by about 2 meV, on average.", "The bands have a gap of 6.61 eV, against a gap of 5.36 eV in r²SCAN with spin–orbit coupling.", "Within 0.3 eV of their bottom, the conduction bands have minima at Γ (one valley).", "A null Seebeck coefficient at one doping is where the Fermi level would lie over 0.5 eV beyond the gap, which wasn't calculated.", "The remaining notes are on the crystal's structure and ground state.", "The crystal lies 13 meV per atom above another structure of this formula, a measured one (COD 9008401) in space group P3_221."]}, "run_times": {"this_property": ["r²SCAN+SOC single point with band energies, 2 runs (6 atoms, 5×5×5 k-mesh): 7 s (bands at 67 k-points) and 7 s (bands at 48 k-points) on 16 vCPUs (AMD EPYC).", "r²SCAN+SOC single point with band energies, 3 runs (6 atoms, 5×5×5 k-mesh): from 10 s (bands at 14 k-points) to 13 s (bands at 21 k-points) on 4 vCPUs (AMD EPYC), summing to 35 s.", "Gaussian-process model of a hybrid's correction to the bands, 3 runs: 1 to 3 s each on 4 vCPUs (AMD EPYC), summing to 5 s.", "HSE06+SOC single point with band energies, 2 runs (6 atoms, 4×4×4 k-mesh, light settings): 35 s (bands at 20 k-points) and 36 s (bands at 28 k-points) on 16 vCPUs (AMD EPYC).", "BoltzTraP2, band interpolation and Boltzmann transport (6 atoms, 14 bands, 121 irreducible k-points): 12 s on 4 vCPUs (AMD EPYC).", "BoltzTraP2, band interpolation and search for valleys (6 atoms, 14 bands, 121 irreducible k-points): 4 s on 4 vCPUs (AMD EPYC).", "Together these used 26 vCPU-minutes."]}}